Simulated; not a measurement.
{"formula": "Mg3ZnTe4", "space_group": "P-43m", "property": "point defect", "of": {"defect": "Al on Mg's site"}, "method": {"name": "DD-RSH-CAM supercell at one k-point, with the atoms held where r²SCAN+rVV10 left them after a search in PBEsol, and corrected for its size", "program": "VASP 6.6.1, with our DFT code for the band gap and the permittivities, and pydefect 0.10.1 for the correction", "known_error": "Seventeen donors' levels were 0.19 eV from measured ones on average, but the six deeper than 0.1 eV were 0.4 off and the worst 1.7."}, "notes": ["VASP then ran DD-RSH-CAM on four of the defect's structures and on the perfect cell, with the atoms held. Those are the states that were stable in r²SCAN or might become so, and the hybrid hasn't tested any other charge. The valence-band top is the perfect cell's highest level, moved by r²SCAN's step from its k-point to the true top, and the gap of 3.5 eV is DD-RSH-CAM's by our DFT code. These values leave out spin–orbit coupling, which narrows the ground state's gap by 0.26 eV. DD-RSH-CAM's share of exact exchange falls from 100% at short range to 18% at long range, which is the inverse of the crystal's electronic permittivity, and is half way between at 0.4 Å.", "Only the nearest neighbours are listed, so longer bonds may be left out.", "The remaining notes are on the crystal's structure and ground state.", "The gap in r²SCAN+rVV10 is typically 20 to 30% too narrow, by our tests.", "With spin–orbit coupling a gap in r²SCAN+rVV10 is usually too narrow, so it needn't be nearer the real one than the gap without."], "values": {"host_band_gap_eV": 3.47, "stable_charges": [1, -1], "transition_levels": [{"charges": "+1/-1", "above_valence_band_eV": 2.97, "below_conduction_band_eV": 0.5}]}, "structure": {"cell": {"a": 6.351}, "sites": [["Mg", "3c", 0, 0.5, 0.5], ["Zn", "1a", 0, 0, 0], ["Te", "4e", 0.242, 0.242, 0.242]], "relaxed_in": "r²SCAN+rVV10", "starting_structure": "a calculated one from the Alexandria database"}, "ground_state": {"method": "r²SCAN+rVV10", "program": "our DFT code", "energy_above_hull_meV_per_atom": 15, "magnetic_order": "none"}, "notes_on_the_results": {"notes": ["Charges from +1 to −1 were calculated, in a supercell of 48 atoms whose images lie 11.0 Å apart. There, at one k-point, VASP relaxed nine defect structures with PBEsol, and then, with r²SCAN+rVV10, the best at each charge that the defect held. A relaxation stops, often at its first step in the second functional, once it is predicted to gain under 4 meV more in the first or 8 meV in the second, and that gain is counted. One that runs out of steps may have up to 50 meV left. The size correction (after Kumagai and Oba) uses a static permittivity of 8.0.", "As the Fermi level rises through the gap, the defect's charge goes from +1 to −1. (+1/−1) lies 2.97 eV above the valence-band top and 0.50 eV below the conduction-band bottom. It takes more than one electron at once (negative U), and there the charge 0 lies 0.22 eV higher.", "Counting from the valence-band top, the study from r²SCAN+rVV10's energies, in HSE06's gap of 2.8 eV, has (+1/−1) at 2.59 eV. That puts (+1/−1) 0.23 eV below HSE06's conduction-band bottom.", "At a charge of +1, it has 4 Te at 2.65 Å, where Mg had 4 Te at 2.78 Å. At a charge of −1, it has 3 Te at 2.75 to 2.81 Å and 2 Mg at 2.98 Å, where Mg had 4 Te at 2.78 Å, and lies 1.8 Å off the site."]}, "run_times": {"this_property": ["Our DFT code, r²SCAN DFPT permittivity and Born charges with their ground state (8 atoms, 54 k-points, 96-point k-mesh for the field's response in a reduced basis): 2.1 min on 4 vCPUs (AMD EPYC).", "Our DFT code, RPA@r²SCAN dielectric matrix at one q-point with its ground state (8 atoms, 4 k-points, 1,069 empty bands, 150 eV screening cutoff): 32 s on 16 vCPUs (AMD EPYC).", "Our DFT code, DD-RSH-CAM single point (8 atoms, 32 k-points): 13 s on 16 vCPUs (AMD EPYC).", "Our DFT code, r²SCAN single point, 2 runs (8 atoms): 4 s (32 k-points) and 30 s (256 k-points) on 4 vCPUs (Intel Xeon).", "Our DFT code, r²SCAN single point with band energies, 3 runs (8 atoms): from 7 s (32 k-points, bands at 4 k-points) to 11 s (32 k-points, bands at 19 k-points) on 4 vCPUs (Intel Xeon), summing to 25 s.", "Our DFT code, HSE06 single point (8 atoms, 32 k-points): 23 s on 16 vCPUs (Intel Xeon).", "Our DFT code, r²SCAN DFPT Γ-point phonons, permittivity and Born charges with their ground state (8 atoms, 54 k-points, 96-point k-mesh for the field's response in a reduced basis): 14 min on 4 vCPUs (Intel Xeon).", "pydefect, finite-size charge corrections, 13 runs: 2 to 3 s each on 4 vCPUs, summing to 28 s.", "Its runs, timed or not, include those on the perfect crystal, and the semilocal search for the defect's structures."]}}